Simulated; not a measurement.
{"formula": "SrCo(PO4)2", "space_group": "R-3", "property": "refractive index and optical absorption", "method": {"name": "r²SCAN+U by independent particles, moved to HSE06's gap, without excitons, local fields, phonons or spin–orbit coupling", "program": "dft", "known_error": "We have no test on magnets, and in our tests on 54 other crystals with direct gaps over 1.2 eV, it missed the refractive index measured below the gap by 3% on average."}, "notes": ["In a magnet one shift for all transitions is crude, and those within an ion's own shell, which colour many such crystals, are missing.", "The onsets share the error of HSE06's gap. In our tests on 44 magnetic insulators of 3d metals, HSE06 missed the measured gap, mostly an edge of absorption, by 0.7 eV on average, and was usually too wide.", "The remaining notes are on the crystal's structure and ground state.", "In our tests on oxides, the gap in r²SCAN with a U missed measured ones by 0.5 eV on average, and was about as often too wide as too narrow.", "r²SCAN+U can choose the wrong magnetic order, or give one to a crystal that really has none."], "caution": "Some of these results are doubtful; see the notes after them.", "structure": {"cell": {"a": 4.648, "c": 21.662}, "sites": [["Sr", "3a", 0, 0, 0], ["Co", "3b", 0, 0, 0.5], ["P", "6c", 0, 0, 0.2385], ["O", "6c", 0, 0, 0.3086], ["O", "18f", 0.0034, 0.3615, 0.8843]], "relaxed_in": "r²SCAN+U (U = 2.3 eV on Co)", "starting_structure": "a calculated one from the Alexandria database"}, "values": {"refractive_index_at_long_wavelengths": 2.15, "electronic_permittivity": 4.63, "refractive_index_at_589_nm": 2.42, "birefringence_at_long_wavelengths": 0.014, "birefringence_at_589_nm": 0.01, "abbe_number": null, "onset_of_direct_absorption_at_1_per_μm_eV": 2.53, "onset_above_band_gap_eV": 0.1, "onset_of_direct_absorption_at_10_per_μm_eV": 2.62, "direct_absorption_at_589_nm_per_μm": 0, "efficiency_of_an_ideal_solar_cell_0.5_μm_thick_by_direct_absorption_percent": 11.4}, "ground_state": {"method": "r²SCAN+U", "program": "dft", "energy_above_hull_meV_per_atom": 117, "magnetic_order": "antiferromagnetic"}, "notes_on_the_results": {"notes": ["Every transition is moved up by 1.10 eV, which makes the least direct gap 2.52 eV, as in HSE06. The band gap in HSE06 is 2.43 eV, and without phonons nothing is absorbed between the two.", "The transition across r²SCAN+U's least direct gap is weak: its Kane energy 2|p|²/m is 0.02 eV, as a mean over polarisations (0.03 across c and 0.00 along c). No transition at that point up to 3.0 eV higher has a mean Kane energy of 1 eV. But absorption is strong just above that gap, so the transition across the least direct gap doesn't describe the edge.", "The polarisations' onsets lie close together: their spread, from where one reaches 1 per μm to where all do, is 0.04 eV.", "Up to 10 eV, the mean ε₂, smoothed by 0.1 eV, has peaks of 6.1 at 3.0 eV, 4.0 at 4.6 eV, 3.0 at 5.5 eV and 0.69 at 8.4 eV.", "The mean index rises by 0.6056 from 656 to 486 nm, for an Abbe number of 2.3, which doesn't count, since the crystal absorbs at or near those wavelengths.", "Sunlight (AM1.5G) offers 7.1 mA/cm² above the band gap of 2.43 eV, of which a film 500 nm thick on a mirror, with no reflection at its front, absorbs 5.8 by direct transitions. With only the radiative loss of a perfect absorber with that gap, a film's efficiency would be 11.4%.", "The order of its spins splits polarisations that the given structure makes alike, so the spread of the onsets is unsure, and the birefringence may owe something to that order."]}, "run_times": {"this_property": ["HSE06 single point with band energies (24 atoms, 30 k-points, bands at 10 k-points, spin-polarised): 2.0 min on 16 vCPUs (Intel Xeon).", "r²SCAN+U single point with independent-particle optics (24 atoms, 196 k-points, 168 bands, k·p interpolation between the k-points, spin-polarised): 3.2 min on 16 vCPUs (Intel Xeon).", "r²SCAN+U single point with independent-particle optics (24 atoms, 196 k-points, 1 k-point for the optics, 50 empty bands, spin-polarised): 1.9 min on 16 vCPUs (Intel Xeon).", "Together these used 1.9 vCPU-hours."]}}